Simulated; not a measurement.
{"material": "amorphous Hf₀.₆Si₀.₄O₂ on GaN", "family": "amorphous insulators on GaN and silicon carbide", "design": {"channel": "GaN", "host": "Hf", "guest": "Si", "share": 0.4, "nitrogen": 0}, "what": "one cell of amorphous Hf₀.₆Si₀.₄O₂", "formula": "Hf21O70Si14", "method": "Quenched from the melt with the learned potential PET-MAD, which also gave the vibrations, and relaxed with its cell in r²SCAN (our DFT code). The gap with vibrations is from one snapshot, so its difference from the gap at rest is noisy. A gap is at Γ. It passes over one filled level for every 20 anions, and up to as many empty ones that are spread over fewer than ten atoms. The optical permittivity is from r²SCAN in VASP.", "check_against_measurements": {"summary": "Barriers for holes were compared with 18 photoemission values from three groups, mostly of simple oxides on GaN. A change of insulator within one group's values was 0.63 eV off, against 1.03 eV for predicting no change, but among the metal oxides alone it was hardly better than predicting no change. Barriers for electrons failed the same check (1.6 eV off, no better than no change), and oxynitrides, the interface's own dipole and the other properties are unchecked.", "properties": {"barrier for holes": {"bar": "missed, with an error in a change of 0.63 eV, where 0.5 was allowed and predicting no change gives 1.03", "least_change_taken_as_resolved": "0.65 eV"}}, "failed": {"barrier for electrons": "an error in a change of 1.63 eV, against a bar of 0.50 and 1.60 for predicting no change"}}, "known_limit": "Against 12 measured cases on GaN and SiC, ten of this method's conduction edges were within about 0.8 eV, as often high as low. MgO's was about 3 eV too low, and that of an oxide of Al and Ti 1.5 eV too high. So a change in the barrier for electrons between insulators was no better than predicting none.", "caveats": ["By our own rule, a cell is partly crystallised if its cations' strongest Bragg peak is over half a perfect crystal's. Glassy ones have 0.15 to 0.4 of it, and some lie between.", "The hybrid's gaps of these glasses can miss those of real films by about 2 eV either way. Silica's is 9.9 eV against a measured 8.9 (Afanas'ev and Stesmans, 2000), and MgO's barriers on GaN are 2.3 eV for holes and 0.1 for electrons, against a measured 1.2 and 2.8 (Supardan and colleagues, 2019)."], "quench_ps": 13.8, "partly_crystallised": false, "density_g_cm3": 5.402, "optical_permittivity_zz": 2.932, "gap_ev": {"r2scan": 5.252, "hse06": 6.335, "dielectric_dependent_pbe0": 7.976, "dielectric_dependent_pbe0_with_vibrations": 7.633}, "cations": {"Hf": {"anions_around": 5.524, "median_bond_angstrom": 2.082}, "Si": {"anions_around": 4.0, "median_bond_angstrom": 1.626}}, "largest_force_left_ev_angstrom": 0.062, "structure_from_learned_potential": {"lattice_angstrom": [[11.731, 0.0, 0.0], [0.0, 11.731, 0.0], [0.0, 0.0, 11.731]], "sites_fractional": [["O", 0.1483, 0.4706, 0.559], ["O", 0.8425, 0.0785, 0.0049], ["O", 0.688, 0.2833, 0.8923], ["O", 0.2872, 0.9006, 0.9766], ["O", 0.1181, 0.6584, 0.3771], ["O", 0.5123, 0.3293, 0.489], ["Hf", 0.3743, 0.2646, 0.7466], ["Hf", 0.6524, 0.6639, 0.8136], ["Si", 0.561, 0.4494, 0.4537], ["Hf", 0.7864, 0.4471, 0.9302], ["Hf", 0.5192, 0.0277, 0.683], ["Hf", 0.2752, 0.9669, 0.5548], ["Hf", 0.791, 0.093, 0.1601], ["O", 0.3007, 0.6534, 0.521], ["O", 0.8862, 0.2199, 0.2092], ["O", 0.0001, 0.6892, 0.7688], ["Hf", 0.0447, 0.9629, 0.6668], ["O", 0.2612, 0.8495, 0.4072], ["O", 0.0516, 0.3141, 0.4266], ["Si", 0.9153, 0.3506, 0.1777], ["O", 0.2905, 0.0694, 0.4204], ["O", 0.8817, 0.3747, 0.0453], ["Si", 0.4464, 0.4565, 0.2244], ["Hf", 0.1378, 0.1672, 0.4207], ["O", 0.8915, 0.4117, 0.7953], ["O", 0.5481, 0.2153, 0.704], ["O", 0.6857, 0.6189, 0.175], ["O", 0.6814, 0.4908, 0.7869], ["O", 0.4746, 0.5457, 0.4987], ["O", 0.5862, 0.7833, 0.4498], ["Si", 0.9185, 0.7137, 0.6604], ["Hf", 0.2025, 0.3454, 0.1947], ["O", 0.0881, 0.9792, 0.0607], ["Si", 0.9273, 0.9577, 0.3564], ["O", 0.4461, 0.2772, 0.8979], ["O", 0.0994, 0.9655, 0.8176], ["O", 0.1886, 0.2019, 0.2617], ["O", 0.8188, 0.956, 0.4437], ["Hf", 0.4214, 0.1832, 0.4564], ["O", 0.2181, 0.2917, 0.8038], ["O", 0.432, 0.912, 0.2564], ["O", 0.2028, 0.3094, 0.032], ["O", 0.4307, 0.0075, 0.8284], ["Si", 0.1836, 0.232, 0.9211], ["O", 0.6954, 0.8221, 0.8332], ["O", 0.3699, 0.1165, 0.6326], ["O", 0.1389, 0.0793, 0.586], ["Hf", 0.5086, 0.0572, 0.2001], ["O", 0.5352, 0.6799, 0.6982], ["O", 0.6562, 0.0067, 0.2758], ["Hf", 0.6523, 0.9407, 0.4434], ["O", 0.1004, 0.7619, 0.0111], ["O", 0.6304, 0.1635, 0.1132], ["Si", 0.5931, 0.5783, 0.08], ["O", 0.4557, 0.1774, 0.295], ["O", 0.0439, 0.3946, 0.1984], ["O", 0.2549, 0.1144, 0.9265], ["O", 0.7698, 0.2709, 0.6868], ["O", 0.3315, 0.6995, 0.2992], ["O", 0.4344, 0.0602, 0.0474], ["Hf", 0.3116, 0.4517, 0.527], ["O", 0.4473, 0.3482, 0.1395], ["O", 0.826, 0.4244, 0.2554], ["O", 0.8963, 0.8534, 0.6607], ["O", 0.9783, 0.6842, 0.5428], ["O", 0.6729, 0.0796, 0.7926], ["Hf", 0.9416, 0.2484, 0.7643], ["Si", 0.3211, 0.8382, 0.2732], ["Hf", 0.5541, 0.2877, 0.0209], ["Si", 0.3539, 0.0184, 0.9431], ["O", 0.3245, 0.4474, 0.2899], ["O", 0.2215, 0.8536, 0.1825], ["Hf", 0.7509, 0.5518, 0.3142], ["Si", 0.2427, 0.7053, 0.4087], ["O", 0.0442, 0.2003, 0.9026], ["Hf", 0.785, 0.4609, 0.6498], ["O", 0.5433, 0.0636, 0.4998], ["Hf", 0.9592, 0.7287, 0.9237], ["O", 0.0142, 0.0577, 0.3909], ["O", 0.9948, 0.8382, 0.3758], ["O", 0.036, 0.287, 0.6418], ["Hf", 0.4702, 0.7231, 0.5556], ["O", 0.4222, 0.8858, 0.6076], ["O", 0.8837, 0.6446, 0.3474], ["Hf", 0.7758, 0.943, 0.7596], ["O", 0.6363, 0.4478, 0.0371], ["O", 0.9201, 0.4516, 0.5541], ["O", 0.8303, 0.6136, 0.9396], ["O", 0.9091, 0.0749, 0.7529], ["O", 0.5619, 0.4619, 0.3124], ["O", 0.3728, 0.4117, 0.6729], ["Si", 0.9907, 0.7063, 0.4084], ["O", 0.6642, 0.9361, 0.6269], ["O", 0.2822, 0.2897, 0.4808], ["O", 0.5817, 0.6503, 0.9656], ["Si", 0.1749, 0.8724, 0.0539], ["Si", 0.0414, 0.3863, 0.5417], ["Hf", 0.991, 0.028, 0.9368], ["O", 0.4703, 0.5662, 0.1433], ["O", 0.8988, 0.8805, 0.8991], ["O", 0.1587, 0.8583, 0.6079], ["O", 0.6931, 0.4831, 0.4857], ["O", 0.8828, 0.9687, 0.2276], ["O", 0.8005, 0.639, 0.6764], ["Si", 0.6694, 0.2179, 0.7704]]}, "structure_after_r2scan": {"lattice_angstrom": [[11.764, -0.395, -0.106], [-0.395, 11.704, -0.115], [-0.106, -0.115, 11.761]], "sites_fractional": [["O", 0.1556, 0.4647, 0.5625], ["O", 0.8446, 0.0718, 0.9984], ["O", 0.6875, 0.2777, 0.8985], ["O", 0.2912, 0.917, 0.9889], ["O", 0.1114, 0.6544, 0.3822], ["O", 0.5154, 0.3296, 0.495], ["Hf", 0.3794, 0.2637, 0.7416], ["Hf", 0.6529, 0.6567, 0.814], ["Si", 0.564, 0.452, 0.4591], ["Hf", 0.7825, 0.4465, 0.9325], ["Hf", 0.5147, 0.026, 0.6819], ["Hf", 0.2683, 0.9663, 0.5507], ["Hf", 0.796, 0.0877, 0.1539], ["O", 0.3044, 0.6476, 0.5113], ["O", 0.8989, 0.2174, 0.1981], ["O", 0.9983, 0.6989, 0.7646], ["Hf", 0.0387, 0.9811, 0.6611], ["O", 0.2662, 0.8428, 0.4073], ["O", 0.0482, 0.3017, 0.4379], ["Si", 0.9178, 0.3528, 0.1755], ["O", 0.2873, 0.0648, 0.4134], ["O", 0.8834, 0.3828, 0.0454], ["Si", 0.4515, 0.4481, 0.2256], ["Hf", 0.1407, 0.1667, 0.414], ["O", 0.8913, 0.4176, 0.8018], ["O", 0.5493, 0.2133, 0.7058], ["O", 0.6932, 0.61, 0.1737], ["O", 0.6803, 0.483, 0.7847], ["O", 0.48, 0.5468, 0.4997], ["O", 0.5728, 0.7898, 0.4473], ["Si", 0.9144, 0.7222, 0.6585], ["Hf", 0.2007, 0.3538, 0.1921], ["O", 0.086, 0.978, 0.0603], ["Si", 0.9233, 0.9487, 0.3517], ["O", 0.4468, 0.2836, 0.894], ["O", 0.1004, 0.9855, 0.8105], ["O", 0.1839, 0.2086, 0.2549], ["O", 0.8184, 0.9402, 0.4411], ["Hf", 0.4247, 0.1784, 0.4563], ["O", 0.226, 0.2814, 0.8005], ["O", 0.429, 0.9106, 0.2462], ["O", 0.2085, 0.3315, 0.0276], ["O", 0.4159, 0.0277, 0.8268], ["Si", 0.188, 0.2415, 0.9234], ["O", 0.6935, 0.8194, 0.8367], ["O", 0.371, 0.1133, 0.6252], ["O", 0.1449, 0.0885, 0.58], ["Hf", 0.5173, 0.0566, 0.2004], ["O", 0.5361, 0.6793, 0.6983], ["O", 0.6576, 0.0094, 0.2812], ["Hf", 0.6519, 0.9435, 0.4459], ["O", 0.1054, 0.7631, 0.0048], ["O", 0.6431, 0.1607, 0.1171], ["Si", 0.5962, 0.5689, 0.0785], ["O", 0.4691, 0.1716, 0.2988], ["O", 0.0467, 0.4044, 0.2025], ["O", 0.2489, 0.125, 0.9493], ["O", 0.7711, 0.2666, 0.693], ["O", 0.3168, 0.6959, 0.2865], ["O", 0.4465, 0.0925, 0.0416], ["Hf", 0.3157, 0.4475, 0.5272], ["O", 0.4518, 0.336, 0.1448], ["O", 0.8243, 0.4103, 0.2561], ["O", 0.8888, 0.8588, 0.6614], ["O", 0.968, 0.6922, 0.5401], ["O", 0.6668, 0.0758, 0.7946], ["Hf", 0.9386, 0.2549, 0.7765], ["Si", 0.3155, 0.8362, 0.2699], ["Hf", 0.5476, 0.271, 0.0234], ["Si", 0.3514, 0.0385, 0.9469], ["O", 0.3311, 0.444, 0.2916], ["O", 0.2117, 0.8588, 0.1872], ["Hf", 0.7507, 0.5368, 0.3105], ["Si", 0.2414, 0.6984, 0.4033], ["O", 0.0467, 0.2096, 0.9094], ["Hf", 0.7894, 0.4602, 0.6533], ["O", 0.5433, 0.063, 0.5035], ["Hf", 0.9598, 0.7315, 0.92], ["O", 0.0113, 0.053, 0.3908], ["O", 0.9942, 0.8345, 0.3642], ["O", 0.034, 0.2888, 0.6558], ["Hf", 0.4678, 0.7253, 0.5596], ["O", 0.4113, 0.8834, 0.6115], ["O", 0.8838, 0.6351, 0.3429], ["Hf", 0.7716, 0.9436, 0.7625], ["O", 0.6337, 0.4393, 0.0364], ["O", 0.9252, 0.4462, 0.5617], ["O", 0.8243, 0.6171, 0.935], ["O", 0.9066, 0.0787, 0.7547], ["O", 0.565, 0.4588, 0.3172], ["O", 0.3785, 0.4124, 0.6722], ["Si", 0.9884, 0.7058, 0.4067], ["O", 0.659, 0.9359, 0.6282], ["O", 0.2871, 0.2848, 0.4763], ["O", 0.5835, 0.6396, 0.9651], ["Si", 0.1744, 0.8786, 0.0563], ["Si", 0.0419, 0.3803, 0.5502], ["Hf", 0.9963, 0.0316, 0.9359], ["O", 0.4755, 0.5566, 0.1443], ["O", 0.904, 0.8797, 0.895], ["O", 0.1394, 0.8683, 0.6028], ["O", 0.6986, 0.4842, 0.4884], ["O", 0.8762, 0.9622, 0.2241], ["O", 0.7979, 0.6388, 0.6775], ["Si", 0.6694, 0.2144, 0.7746]]}, "run_times": ["r²SCAN and HSE06 on the channel's crystal in our DFT code (4 atoms): 11 s on 16 vCPUs (Intel Xeon).", "melt, quench and vibrations of the glass with PET-MAD, 6 runs (105 atoms): 1,187 to 1,259 s each on 4 vCPUs (Intel Xeon).", "r²SCAN relaxation of the glass in our DFT code, 6 runs (105 atoms): 178 to 429 s each on 16 vCPUs (AMD EPYC, Intel Xeon).", "levels of the glass in our DFT code, once with HSE06 and twice with dielectric-dependent PBE0, 6 runs (105 atoms): 356 to 573 s each on 16 vCPUs (AMD EPYC, Intel Xeon).", "melt and quench of the insulator on the channel with PET-MAD, 10 runs (288 atoms): 1,500 to 2,247 s each on 16 vCPUs (AMD EPYC).", "r²SCAN relaxation of the stack in our DFT code, 10 runs (378 atoms): 423 to 1,807 s each on 16 vCPUs (AMD EPYC, Intel Xeon)."]}